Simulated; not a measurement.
{"series": "ZrO2 with 2 Al on cation sites and 1 anion vacancy, in a cell of 32 formula units, as a (001) film", "what_changes": "the strain", "about": "These values are gathered from the members' own records, and the series may have further members that aren't given here. A pair of members is compared in the methods that have both. The methods disagree on it if two put it in opposite orders, each by more than any stated margin, and it's otherwise too close to tell if one is within that margin. Signs are counted likewise. A percentage is null where the mean size is within the margin. Agreement between methods doesn't show that they're right.", "quantities": [{"quantity": "the monoclinic (P2₁/c) phase's energy over that of the polar phase in the film's named orientation, in meV per formula unit"}, {"quantity": "the tetragonal (P4₂/nmc) phase's energy over that of the polar phase in the film's named orientation, in meV per formula unit"}, {"quantity": "the best-oriented polar phase's energy over that of the polar phase in the film's named orientation, in meV per formula unit"}, {"quantity": "the polar phase's gap, in eV", "methods_and_checks": ["DFT, from structures that the learned potential PET-MAD proposed. Each semilocal functional has its own relaxations, and any other method is a single point on those of r²SCAN+rVV10. A film is a bulk cell, strained from its own composition's stress-free polar phase. The gap counts a defect's level. The nearest checks against measurements follow. The HSE06 gap, against a film of Hf0.5Zr0.5O2: 6% too high on 1 value (mark 10%). This met our marks."], "agreement": {"margin": 0.03, "all methods": {"on_each_pair's_order": {"agree": 7, "disagree": 0, "too_close_to_tell": 8}}, "PBEsol against r²SCAN+rVV10": {"on_each_pair's_order": {"agree": 8, "disagree": 0, "too_close_to_tell": 7}, "mean_difference": -0.453, "mean_absolute_difference_as_percent_of_the_mean_size": 11.2}, "LDA against r²SCAN+rVV10": {"on_each_pair's_order": {"agree": 8, "disagree": 0, "too_close_to_tell": 7}, "mean_difference": -0.455, "mean_absolute_difference_as_percent_of_the_mean_size": 11.3}, "HSE06 against r²SCAN+rVV10": {"on_each_pair's_order": {"agree": 10, "disagree": 0, "too_close_to_tell": 5}, "mean_difference": 1.12, "mean_absolute_difference_as_percent_of_the_mean_size": 27.8}, "r²SCAN against r²SCAN+rVV10": {"on_each_pair's_order": {"agree": 5, "disagree": 0, "too_close_to_tell": 5}, "mean_difference": 0.02, "mean_absolute_difference_as_percent_of_the_mean_size": 0.5}}}, {"quantity": "the barrier to uniform reversal by the tetragonal structure, in meV per formula unit"}, {"quantity": "the barrier to uniform reversal across the cation planes, in meV per formula unit"}, {"quantity": "the barrier on the lowest free path found, in meV per formula unit"}, {"quantity": "the polarisation that reverses by the tetragonal structure, in μC/cm²", "methods_and_checks": ["DFT, from structures that the learned potential PET-MAD proposed. Each semilocal functional has its own relaxations, and any other method is a single point on those of r²SCAN+rVV10. A film is a bulk cell, strained from its own composition's stress-free polar phase. The nearest checks against measurements follow, for r²SCAN+rVV10. The polarisation by the tetragonal route, against spontaneous ones inferred from Y-doped HfO2 films: 12% off on 3 values (mark 20%). This met our marks. That polarisation, against √3 times the remanent one of (111) HfO2 films with Ce, Y or Zr: 2.1 times as large on 5 values (mark 20%); the changes are 46% off; 2 of 2 go the right way. This missed our marks. A remanent value counts only the part of a film that is polar and switches."], "agreement": {"margin": 0.3, "all methods": {"on_each_pair's_order": {"agree": 3, "disagree": 0}}, "r²SCAN against r²SCAN+rVV10": {"on_each_pair's_order": {"agree": 3, "disagree": 0}, "mean_difference": -1.57, "mean_absolute_difference_as_percent_of_the_mean_size": 3.2}, "PBEsol against r²SCAN+rVV10": {"on_each_pair's_order": {"agree": 3, "disagree": 0}, "mean_difference": 0.733, "mean_absolute_difference_as_percent_of_the_mean_size": 1.5}, "LDA against r²SCAN+rVV10": {"on_each_pair's_order": {"agree": 3, "disagree": 0}, "mean_difference": 0.933, "mean_absolute_difference_as_percent_of_the_mean_size": 2.4}}}, {"quantity": "the polarisation that reverses across the cation planes, in μC/cm²", "methods_and_checks": ["DFT, from structures that the learned potential PET-MAD proposed. Each semilocal functional has its own relaxations, and any other method is a single point on those of r²SCAN+rVV10. A film is a bulk cell, strained from its own composition's stress-free polar phase. The nearest checks against measurements follow, for r²SCAN+rVV10. The polarisation by the tetragonal route, against spontaneous ones inferred from Y-doped HfO2 films: 12% off on 3 values (mark 20%). This met our marks. That polarisation, against √3 times the remanent one of (111) HfO2 films with Ce, Y or Zr: 2.1 times as large on 5 values (mark 20%); the changes are 46% off; 2 of 2 go the right way. This missed our marks. A remanent value counts only the part of a film that is polar and switches."]}]}